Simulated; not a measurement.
{"material": "amorphous Nb₀.₆Hf₀.₄O₂.₃ on Si", "family": "amorphous insulators on silicon, germanium and other cubic channels", "design": {"channel": "Si", "host": "Nb", "guest": "Hf", "share": 0.4, "nitrogen": 0}, "what": "one periodic stack of amorphous Nb₀.₆Hf₀.₄O₂.₃ and Si(001), with two interfaces", "formula": "Hf13Nb20O92Si88", "method": "A stack is periodic, with two abrupt interfaces on Si(001), and has no native oxide, interlayer, hydrogen or fixed charge. The insulator has just enough extra anions to take the electrons of the faces' cut bonds. The insulator was melted and quenched between the faces by the learned potential PET-MAD, with every mass set to 25 u, under restraints that keep the channel whole, its back bonds free of anions, the anions apart and the film unpolarised. Then r²SCAN relaxed it for up to about eight steps at one k-point, with the channel's inner planes held, and lined up the two sides by the potentials at their atoms. The insulator's edges are medians over 6 cells of the glass alone, which PET-MAD quenched and r²SCAN relaxed. They are from PBE0 with 1/ε∞ of exact exchange, in one snapshot of PET-MAD's zero-point and 300 K vibrations. The channel's edges are HSE06's at r²SCAN's lattice, with the valence edge raised as spin–orbit coupling raises r²SCAN's. The code is our DFT code, but for the channel's lattice and spin–orbit shift and the glass's ε∞, which are VASP's.", "check_against_measurements": {"summary": "This method failed its check, against internal photoemission from one group on 12 channels and photoemission from seven groups on silicon. Between channels, a change in the insulator's conduction edge over the channel's valence edge was 0.68 eV off (root mean square), where 0.5 was allowed and predicting no change gives 0.70. A change of insulator was 0.69 eV off for electrons, against 0.64, and 0.87 for holes, against 0.92. Without silica, both were about twice as far off as predicting no change. Against internal photoemission, the conduction edges of insulators other than silica lay 0.5 eV too low on silicon, on average, and 0.5 eV too high on germanium. Barriers for holes were 0.7 eV too high on average, and Al₂O₃'s and HfO₂'s on silicon 0.9 to 2.3 eV too high. Nine of the alloy channels weren't compared, SiGe among them. The channel's gap, which the barrier for electrons subtracts, is unchecked, as are the density, the permittivity and the bonds.", "properties": {}}, "caveats": ["The potential feels no long-range field, and it sets where the ions near the interface end up, and so the interface's dipole. Melting eight pairs again in r²SCAN moved their mean barriers by up to 0.7 eV, and the standard errors leave that out.", "A stack has a gap if r²SCAN gives it over 0.3 eV at its one k-point. The others are averaged in, and the mean is unsound if they are the majority.", "By our own rule, a cell is partly crystallised if its cations' strongest Bragg peak is over half a perfect crystal's. Glassy ones have 0.15 to 0.4 of it, and some lie between.", "The hybrid's gaps of these glasses can miss those of real films by about 2 eV either way. Silica's is 9.9 eV against a measured 8.9 (Afanas'ev and Stesmans, 2000)."], "this_stack": {"electron_barrier_ev": 0.169, "hole_barrier_ev": 3.924, "r2scan_gap_at_one_k_point_ev": 0.563}, "mean_of_all_stacks": {"electron_barrier_ev": 0.234, "hole_barrier_ev": 3.859, "percent_with_a_gap": 60.0}, "partly_crystallised": false, "strongest_bragg_peak_of_the_cations": 0.277, "mean_atom_of_the_channel_faces": {"bonds_to_insulator_anions": 2.0, "bonds_to_insulator_cations": 0.0, "bonds_along_the_face": 0.0, "share_with_under_four_bonds": 0.0}, "largest_force_left_ev_angstrom": 0.037, "quench_ps": 13.8, "structure_from_learned_potential": {"lattice_angstrom": [[10.88, 0.0, 0.0], [0.0, 10.88, 0.0], [0.0, 0.0, 31.769]], "sites_fractional": [["Si", 0.0125, 0.0207, 0.4276], ["Si", 0.2366, 0.2164, 0.4305], ["Si", 0.9736, 0.4951, 0.4314], ["Si", 0.2792, 0.7686, 0.4271], ["Si", 0.5023, 0.9636, 0.4297], ["Si", 0.7709, 0.2789, 0.4361], ["Si", 0.5288, 0.5279, 0.4261], ["Si", 0.7431, 0.7303, 0.4197], ["Si", 0.131, 0.3803, 0.3929], ["Si", 0.3885, 0.1184, 0.3891], ["Si", 0.1249, 0.8731, 0.3877], ["Si", 0.3788, 0.6251, 0.3842], ["Si", 0.6286, 0.3732, 0.3879], ["Si", 0.8686, 0.1317, 0.3885], ["Si", 0.631, 0.8721, 0.3804], ["Si", 0.8815, 0.6198, 0.3804], ["Si", 0.0019, 0.2551, 0.3458], ["Si", 0.2531, 0.0, 0.3444], ["Si", 0.0049, 0.7527, 0.3422], ["Si", 0.249, 0.4984, 0.3445], ["Si", 0.5021, 0.2498, 0.3446], ["Si", 0.7536, 0.0062, 0.3424], ["Si", 0.5001, 0.7492, 0.3404], ["Si", 0.748, 0.4957, 0.3416], ["Si", 0.125, 0.125, 0.2997], ["Si", 0.375, 0.375, 0.2997], ["Si", 0.125, 0.625, 0.2997], ["Si", 0.375, 0.875, 0.2997], ["Si", 0.625, 0.125, 0.2997], ["Si", 0.875, 0.375, 0.2997], ["Si", 0.625, 0.625, 0.2997], ["Si", 0.875, 0.875, 0.2997], ["Si", 0.0, 0.0, 0.2568], ["Si", 0.25, 0.25, 0.2568], ["Si", 0.0, 0.5, 0.2568], ["Si", 0.25, 0.75, 0.2568], ["Si", 0.5, 0.0, 0.2568], ["Si", 0.75, 0.25, 0.2568], ["Si", 0.5, 0.5, 0.2568], ["Si", 0.75, 0.75, 0.2568], ["Si", 0.125, 0.375, 0.214], ["Si", 0.375, 0.125, 0.214], ["Si", 0.125, 0.875, 0.214], ["Si", 0.375, 0.625, 0.214], ["Si", 0.625, 0.375, 0.214], ["Si", 0.875, 0.125, 0.214], ["Si", 0.625, 0.875, 0.214], ["Si", 0.875, 0.625, 0.214], ["Si", 0.0, 0.25, 0.1712], ["Si", 0.25, 0.0, 0.1712], ["Si", 0.0, 0.75, 0.1712], ["Si", 0.25, 0.5, 0.1712], ["Si", 0.5, 0.25, 0.1712], ["Si", 0.75, 0.0, 0.1712], ["Si", 0.5, 0.75, 0.1712], ["Si", 0.75, 0.5, 0.1712], ["Si", 0.125, 0.125, 0.1284], ["Si", 0.375, 0.375, 0.1284], ["Si", 0.125, 0.625, 0.1284], ["Si", 0.375, 0.875, 0.1284], ["Si", 0.625, 0.125, 0.1284], ["Si", 0.875, 0.375, 0.1284], ["Si", 0.625, 0.625, 0.1284], ["Si", 0.875, 0.875, 0.1284], ["Si", 0.9926, 0.0045, 0.0848], ["Si", 0.2442, 0.2584, 0.0859], ["Si", 0.9913, 0.5014, 0.0843], ["Si", 0.2465, 0.7548, 0.0858], ["Si", 0.4933, 0.0028, 0.0863], ["Si", 0.7517, 0.2534, 0.0833], ["Si", 0.4967, 0.5003, 0.0848], ["Si", 0.7428, 0.7563, 0.0848], ["Si", 0.1123, 0.3726, 0.041], ["Si", 0.3733, 0.1361, 0.0452], ["Si", 0.1162, 0.877, 0.0434], ["Si", 0.3656, 0.6253, 0.0435], ["Si", 0.6223, 0.3777, 0.0406], ["Si", 0.8713, 0.1257, 0.0378], ["Si", 0.6065, 0.8739, 0.042], ["Si", 0.8644, 0.6302, 0.0416], ["Si", 0.0263, 0.222, 0.9926], ["Si", 0.235, 0.0205, 0.0064], ["Si", 0.0055, 0.7376, 0.9991], ["Si", 0.2107, 0.529, 0.0033], ["Si", 0.513, 0.235, 0.9983], ["Si", 0.7101, 0.0196, 0.0013], ["Si", 0.4982, 0.729, 0.9968], ["Si", 0.7179, 0.5303, 0.9979], ["O", 0.0351, 0.6443, 0.8244], ["O", 0.3827, 0.8744, 0.4385], ["O", 0.4951, 0.4989, 0.9007], ["O", 0.4933, 0.5281, 0.7995], ["O", 0.6536, 0.2197, 0.5986], ["Nb", 0.2754, 0.1203, 0.5293], ["O", 0.9021, 0.5378, 0.6521], ["Nb", 0.1773, 0.6011, 0.6997], ["O", 0.038, 0.2882, 0.6343], ["O", 0.612, 0.6522, 0.6167], ["Nb", 0.5247, 0.0003, 0.6711], ["O", 0.3715, 0.9889, 0.7105], ["O", 0.9631, 0.0193, 0.9108], ["O", 0.2651, 0.1932, 0.5878], ["Hf", 0.3886, 0.6688, 0.7723], ["Hf", 0.7482, 0.276, 0.5475], ["Nb", 0.2612, 0.3356, 0.737], ["O", 0.2804, 0.2304, 0.6863], ["O", 0.5099, 0.8341, 0.6534], ["Nb", 0.5381, 0.6206, 0.6694], ["O", 0.4329, 0.762, 0.9528], ["O", 0.7189, 0.6499, 0.5258], ["O", 0.8378, 0.8587, 0.536], ["O", 0.2054, 0.7413, 0.9052], ["O", 0.6896, 0.9794, 0.6523], ["O", 0.4942, 0.4917, 0.474], ["Hf", 0.347, 0.3897, 0.9163], ["O", 0.0496, 0.793, 0.5203], ["Nb", 0.1829, 0.1947, 0.6398], ["O", 0.2622, 0.4745, 0.9602], ["Nb", 0.9159, 0.6943, 0.5167], ["O", 0.2886, 0.7165, 0.8216], ["O", 0.1424, 0.4473, 0.5808], ["O", 0.2612, 0.7495, 0.7271], ["Hf", 0.555, 0.5571, 0.5277], ["O", 0.5953, 0.3928, 0.5515], ["O", 0.7586, 0.4971, 0.9494], ["O", 0.7292, 0.2554, 0.4841], ["O", 0.4483, 0.8908, 0.8781], ["O", 0.4012, 0.3916, 0.6103], ["O", 0.9622, 0.6268, 0.5713], ["O", 0.5855, 0.9666, 0.4725], ["O", 0.5948, 0.9374, 0.7328], ["O", 0.7981, 0.7817, 0.4641], ["O", 0.0293, 0.9396, 0.5863], ["O", 0.7164, 0.4761, 0.8569], ["O", 0.6478, 0.7168, 0.8872], ["Nb", 0.1271, 0.0695, 0.7943], ["Hf", 0.4535, 0.0812, 0.7622], ["O", 0.947, 0.7879, 0.9557], ["O", 0.5515, 0.0401, 0.813], ["O", 0.1668, 0.0301, 0.6502], ["Nb", 0.1796, 0.6415, 0.8572], ["O", 0.6138, 0.1278, 0.9869], ["Hf", 0.9241, 0.7868, 0.8074], ["O", 0.1471, 0.2524, 0.7661], ["O", 0.6341, 0.6342, 0.4336], ["O", 0.1234, 0.1199, 0.4334], ["O", 0.1797, 0.4296, 0.6903], ["O", 0.8812, 0.3808, 0.4405], ["O", 0.1061, 0.1074, 0.5295], ["O", 0.4565, 0.2954, 0.9567], ["Hf", 0.318, 0.7646, 0.5262], ["Nb", 0.6861, 0.8238, 0.6232], ["O", 0.6834, 0.351, 0.767], ["O", 0.7911, 0.283, 0.6873], ["Nb", 0.9604, 0.9967, 0.535], ["O", 0.0458, 0.9194, 0.8077], ["O", 0.8586, 0.7838, 0.6281], ["O", 0.2406, 0.4919, 0.8696], ["O", 0.1362, 0.115, 0.9829], ["Hf", 0.8986, 0.7016, 0.6868], ["O", 0.1313, 0.603, 0.6393], ["O", 0.522, 0.6827, 0.7267], ["O", 0.2868, 0.5176, 0.7502], ["O", 0.7526, 0.9417, 0.9613], ["O", 0.3184, 0.9537, 0.9714], ["O", 0.1098, 0.6329, 0.9896], ["O", 0.2939, 0.043, 0.7941], ["O", 0.0665, 0.8021, 0.6709], ["O", 0.7405, 0.8529, 0.805], ["O", 0.2456, 0.7104, 0.4728], ["Hf", 0.1929, 0.9192, 0.7006], ["O", 0.4611, 0.1085, 0.6312], ["O", 0.0697, 0.1548, 0.8413], ["O", 0.6071, 0.6284, 0.9824], ["O", 0.4993, 0.7492, 0.514], ["O", 0.9582, 0.9907, 0.4736], ["Nb", 0.8596, 0.8945, 0.915], ["O", 0.4508, 0.1791, 0.5405], ["Nb", 0.6677, 0.7923, 0.7509], ["Nb", 0.597, 0.9008, 0.8448], ["O", 0.2847, 0.22, 0.4796], ["O", 0.2563, 0.2472, 0.8987], ["O", 0.2275, 0.7342, 0.5816], ["O", 0.4049, 0.2619, 0.7599], ["O", 0.5811, 0.455, 0.6835], ["O", 0.0279, 0.6129, 0.7243], ["O", 0.369, 0.6049, 0.659], ["O", 0.5628, 0.156, 0.7095], ["Nb", 0.4866, 0.2506, 0.5911], ["O", 0.8921, 0.7926, 0.8686], ["O", 0.3112, 0.9542, 0.5267], ["O", 0.3826, 0.5875, 0.5513], ["O", 0.216, 0.9929, 0.8991], ["O", 0.7133, 0.9595, 0.8804], ["O", 0.8483, 0.1153, 0.5484], ["Nb", 0.6553, 0.4911, 0.8014], ["O", 0.7075, 0.7206, 0.6888], ["O", 0.7356, 0.6177, 0.7777], ["O", 0.8745, 0.3876, 0.5715], ["O", 0.096, 0.0225, 0.7358], ["O", 0.5284, 0.7834, 0.7962], ["O", 0.0055, 0.2578, 0.9441], ["Hf", 0.6618, 0.8382, 0.5109], ["Nb", 0.9876, 0.45, 0.6098], ["Nb", 0.3214, 0.8703, 0.9176], ["O", 0.9726, 0.5762, 0.4755], ["Hf", 0.2854, 0.541, 0.6022], ["O", 0.8595, 0.7927, 0.7428], ["Nb", 0.6495, 0.5614, 0.9051], ["Hf", 0.1087, 0.1467, 0.9032], ["O", 0.6329, 0.883, 0.5729], ["Nb", 0.6518, 0.3091, 0.7094], ["Hf", 0.0552, 0.7681, 0.6033]]}, "structure_after_r2scan": {"lattice_angstrom": [[10.88, 0.0, 0.0], [0.0, 10.88, 0.0], [0.0, 0.0, 31.769]], "sites_fractional": [["Si", 0.0184, 0.0129, 0.428], ["Si", 0.2377, 0.2114, 0.4307], ["Si", 0.9749, 0.4907, 0.4297], ["Si", 0.2817, 0.765, 0.4272], ["Si", 0.502, 0.961, 0.4292], ["Si", 0.7753, 0.2739, 0.4345], ["Si", 0.5313, 0.5204, 0.4248], ["Si", 0.7416, 0.7242, 0.4186], ["Si", 0.1338, 0.377, 0.3935], ["Si", 0.3889, 0.1165, 0.3892], ["Si", 0.1286, 0.8692, 0.3876], ["Si", 0.3802, 0.6212, 0.3848], ["Si", 0.6316, 0.3679, 0.3873], ["Si", 0.8728, 0.1254, 0.3894], ["Si", 0.6314, 0.8698, 0.3806], ["Si", 0.8829, 0.6173, 0.3799], ["Si", 0.0021, 0.2531, 0.346], ["Si", 0.2537, 0.9989, 0.3441], ["Si", 0.0051, 0.7522, 0.3418], ["Si", 0.2488, 0.4975, 0.3443], ["Si", 0.5015, 0.2481, 0.344], ["Si", 0.7536, 0.005, 0.3425], ["Si", 0.4994, 0.7479, 0.3406], ["Si", 0.7478, 0.4947, 0.3412], ["Si", 0.125, 0.125, 0.2997], ["Si", 0.375, 0.375, 0.2997], ["Si", 0.125, 0.625, 0.2997], ["Si", 0.375, 0.875, 0.2997], ["Si", 0.625, 0.125, 0.2997], ["Si", 0.875, 0.375, 0.2997], ["Si", 0.625, 0.625, 0.2997], ["Si", 0.875, 0.875, 0.2997], ["Si", 0.0, 0.0, 0.2568], ["Si", 0.25, 0.25, 0.2568], ["Si", 0.0, 0.5, 0.2568], ["Si", 0.25, 0.75, 0.2568], ["Si", 0.5, 0.0, 0.2568], ["Si", 0.75, 0.25, 0.2568], ["Si", 0.5, 0.5, 0.2568], ["Si", 0.75, 0.75, 0.2568], ["Si", 0.125, 0.375, 0.214], ["Si", 0.375, 0.125, 0.214], ["Si", 0.125, 0.875, 0.214], ["Si", 0.375, 0.625, 0.214], ["Si", 0.625, 0.375, 0.214], ["Si", 0.875, 0.125, 0.214], ["Si", 0.625, 0.875, 0.214], ["Si", 0.875, 0.625, 0.214], ["Si", 0.0, 0.25, 0.1712], ["Si", 0.25, 0.0, 0.1712], ["Si", 0.0, 0.75, 0.1712], ["Si", 0.25, 0.5, 0.1712], ["Si", 0.5, 0.25, 0.1712], ["Si", 0.75, 0.0, 0.1712], ["Si", 0.5, 0.75, 0.1712], ["Si", 0.75, 0.5, 0.1712], ["Si", 0.125, 0.125, 0.1284], ["Si", 0.375, 0.375, 0.1284], ["Si", 0.125, 0.625, 0.1284], ["Si", 0.375, 0.875, 0.1284], ["Si", 0.625, 0.125, 0.1284], ["Si", 0.875, 0.375, 0.1284], ["Si", 0.625, 0.625, 0.1284], ["Si", 0.875, 0.875, 0.1284], ["Si", 0.9942, 0.0039, 0.0846], ["Si", 0.2451, 0.258, 0.0861], ["Si", 0.9918, 0.5011, 0.0843], ["Si", 0.2484, 0.7537, 0.086], ["Si", 0.4945, 0.0022, 0.0863], ["Si", 0.7532, 0.253, 0.083], ["Si", 0.4981, 0.4999, 0.0848], ["Si", 0.7434, 0.7558, 0.0848], ["Si", 0.1145, 0.3728, 0.0409], ["Si", 0.3759, 0.1375, 0.0456], ["Si", 0.1217, 0.8788, 0.0436], ["Si", 0.3681, 0.6249, 0.0432], ["Si", 0.6256, 0.38, 0.0401], ["Si", 0.874, 0.1253, 0.0369], ["Si", 0.6091, 0.8745, 0.0416], ["Si", 0.8672, 0.6327, 0.0412], ["Si", 0.0303, 0.2225, 0.9928], ["Si", 0.24, 0.0219, 0.0064], ["Si", 0.0118, 0.7404, 0.0003], ["Si", 0.2126, 0.5294, 0.0037], ["Si", 0.5167, 0.2353, 0.9993], ["Si", 0.7124, 0.0198, 0.0009], ["Si", 0.5007, 0.73, 0.9973], ["Si", 0.7211, 0.5339, 0.9976], ["O", 0.0429, 0.6448, 0.8239], ["O", 0.3838, 0.8713, 0.4398], ["O", 0.5001, 0.4978, 0.9018], ["O", 0.4954, 0.5103, 0.799], ["O", 0.6636, 0.2001, 0.5964], ["Nb", 0.287, 0.1062, 0.5281], ["O", 0.9107, 0.5168, 0.651], ["Nb", 0.1884, 0.5967, 0.6965], ["O", 0.051, 0.2714, 0.6335], ["O", 0.6254, 0.6363, 0.6161], ["Nb", 0.5403, 0.9849, 0.6705], ["O", 0.3862, 0.9734, 0.7108], ["O", 0.9628, 0.0258, 0.9094], ["O", 0.2828, 0.1804, 0.5864], ["Hf", 0.3977, 0.6548, 0.7719], ["Hf", 0.7578, 0.2585, 0.5455], ["Nb", 0.2719, 0.3303, 0.7328], ["O", 0.2859, 0.2137, 0.6844], ["O", 0.524, 0.8185, 0.6525], ["Nb", 0.5475, 0.6073, 0.6683], ["O", 0.4355, 0.7638, 0.9529], ["O", 0.734, 0.6293, 0.5257], ["O", 0.8392, 0.8438, 0.5357], ["O", 0.2144, 0.7412, 0.904], ["O", 0.7038, 0.9635, 0.6503], ["O", 0.4996, 0.4786, 0.4729], ["Hf", 0.3512, 0.3889, 0.9176], ["O", 0.0508, 0.7807, 0.529], ["Nb", 0.1936, 0.1761, 0.6374], ["O", 0.2627, 0.4752, 0.9598], ["Nb", 0.9102, 0.6776, 0.5168], ["O", 0.2967, 0.7099, 0.8198], ["O", 0.1534, 0.4306, 0.5792], ["O", 0.2729, 0.7381, 0.7262], ["Hf", 0.5642, 0.5405, 0.5259], ["O", 0.604, 0.3769, 0.5506], ["O", 0.7631, 0.5021, 0.9487], ["O", 0.7342, 0.2439, 0.4827], ["O", 0.4525, 0.8922, 0.8773], ["O", 0.4138, 0.3786, 0.6094], ["O", 0.9643, 0.6029, 0.5695], ["O", 0.5845, 0.9645, 0.473], ["O", 0.616, 0.9154, 0.7293], ["O", 0.7945, 0.7753, 0.4639], ["O", 0.0286, 0.9289, 0.5897], ["O", 0.7175, 0.4742, 0.8576], ["O", 0.6441, 0.7165, 0.8826], ["Nb", 0.1341, 0.0743, 0.7926], ["Hf", 0.458, 0.0731, 0.761], ["O", 0.956, 0.797, 0.9568], ["O", 0.559, 0.0219, 0.8088], ["O", 0.184, 0.0101, 0.6474], ["Nb", 0.1874, 0.6396, 0.8568], ["O", 0.6162, 0.1281, 0.9863], ["Hf", 0.9339, 0.7882, 0.8084], ["O", 0.1536, 0.2488, 0.7616], ["O", 0.6355, 0.6268, 0.4342], ["O", 0.1227, 0.1178, 0.4363], ["O", 0.2144, 0.4255, 0.6825], ["O", 0.8804, 0.3804, 0.4419], ["O", 0.1187, 0.0875, 0.5318], ["O", 0.4583, 0.295, 0.9575], ["Hf", 0.3317, 0.7516, 0.5258], ["Nb", 0.6992, 0.8075, 0.6216], ["O", 0.6858, 0.3276, 0.7691], ["O", 0.794, 0.275, 0.6883], ["Nb", 0.9711, 0.9776, 0.536], ["O", 0.0488, 0.9255, 0.8066], ["O", 0.8716, 0.7642, 0.6278], ["O", 0.2474, 0.4902, 0.869], ["O", 0.1396, 0.1146, 0.9823], ["Hf", 0.9106, 0.6812, 0.6859], ["O", 0.133, 0.5894, 0.6357], ["O", 0.5287, 0.6695, 0.725], ["O", 0.2901, 0.5082, 0.7484], ["O", 0.7513, 0.9437, 0.9592], ["O", 0.326, 0.959, 0.9709], ["O", 0.1132, 0.6343, 0.989], ["O", 0.3001, 0.0447, 0.7942], ["O", 0.0829, 0.7798, 0.6731], ["O", 0.7481, 0.8368, 0.804], ["O", 0.2487, 0.7074, 0.4738], ["Hf", 0.2039, 0.9072, 0.6996], ["O", 0.4754, 0.0939, 0.6312], ["O", 0.0812, 0.157, 0.8402], ["O", 0.6104, 0.6317, 0.9809], ["O", 0.5124, 0.7333, 0.5118], ["O", 0.973, 0.9703, 0.4744], ["Nb", 0.8664, 0.8965, 0.9159], ["O", 0.4634, 0.1646, 0.5388], ["Nb", 0.6795, 0.7723, 0.7502], ["Nb", 0.6022, 0.8866, 0.8446], ["O", 0.2908, 0.2105, 0.4798], ["O", 0.2614, 0.2469, 0.8989], ["O", 0.2413, 0.7195, 0.581], ["O", 0.4154, 0.2574, 0.7555], ["O", 0.5839, 0.4422, 0.6848], ["O", 0.0406, 0.5849, 0.7215], ["O", 0.3789, 0.6007, 0.6561], ["O", 0.5754, 0.1371, 0.7095], ["Nb", 0.4976, 0.2365, 0.5893], ["O", 0.899, 0.7928, 0.8696], ["O", 0.3258, 0.9401, 0.5272], ["O", 0.3951, 0.5725, 0.5507], ["O", 0.2171, 0.9927, 0.9001], ["O", 0.7174, 0.9542, 0.8778], ["O", 0.855, 0.0969, 0.5458], ["Nb", 0.6575, 0.4711, 0.8019], ["O", 0.7197, 0.7013, 0.688], ["O", 0.7311, 0.5916, 0.7732], ["O", 0.8859, 0.3651, 0.5706], ["O", 0.1102, 0.0132, 0.734], ["O", 0.5378, 0.7666, 0.795], ["O", 0.0118, 0.2603, 0.944], ["Hf", 0.6642, 0.8361, 0.5087], ["Nb", 0.9977, 0.4345, 0.6082], ["Nb", 0.3269, 0.8725, 0.9179], ["O", 0.9783, 0.5747, 0.474], ["Hf", 0.2953, 0.525, 0.6011], ["O", 0.8723, 0.769, 0.7432], ["Nb", 0.6519, 0.5639, 0.905], ["Hf", 0.1135, 0.1484, 0.9037], ["O", 0.6378, 0.8661, 0.5725], ["Nb", 0.6545, 0.2956, 0.7108], ["Hf", 0.0635, 0.7505, 0.5969]]}, "definitions": "The barrier for holes is the channel's valence edge less the insulator's, and that for electrons is the insulator's conduction edge less the channel's. By our own rule, the glass's valence edge passes over one filled level for every 20 anions, which in oxides usually puts it 0.2 to 0.7 eV under the highest, and with nitrogen can put it further. Its conduction edge passes over up to as many empty levels that are spread over fewer than ten atoms.", "run_times": ["r²SCAN and HSE06 on the channel's crystal in our DFT code (8 atoms): 26 s on 16 vCPUs (Intel Xeon).", "melt, quench and vibrations of the glass with PET-MAD, 6 runs (99 atoms): 2,102 to 2,988 s each on 4 vCPUs (AMD EPYC).", "r²SCAN relaxation of the glass in our DFT code, 6 runs (99 atoms): 211 to 707 s each on 16 vCPUs (AMD EPYC, Intel Xeon).", "levels of the glass in our DFT code, once with HSE06 and twice with dielectric-dependent PBE0, 6 runs (99 atoms): 361 to 695 s each on 16 vCPUs (AMD EPYC, Intel Xeon).", "melt and quench of the insulator on the channel with PET-MAD, 10 runs (213 atoms): 526 to 1,252 s each on 16 vCPUs (AMD EPYC, Intel Xeon).", "r²SCAN relaxation of the stack in our DFT code, 10 runs (213 atoms): 160 to 534 s each on 16 vCPUs (AMD EPYC, Intel Xeon)."]}